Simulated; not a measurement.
{"fragment": "SiH3Cl", "formula": "SiH3Cl", "covered_by": "F*, 21 in the cell, or 16.9 a nm²", "face": "tetragonal WSi₂(112)", "about": "Part of a network of reactions for the thermal atomic layer deposition of WSi2 on itself. The slab was cut from the crystal at rev-vdW-DF2's lattice (a = 3.226, c = 7.858 Å), and is 8.4 Å thick, with its lowest 57% of atoms held and Si outermost. In rev-vdW-DF2 it had the lowest surface energy of 19 endings of 9 low-index faces that aren't polar, each in its smallest cell, at chemical potentials midway between those of the film's equilibria with its two neighbouring solids. In rev-vdW-DF2's tests of this slab with Cl, CO and an adatom, a finer k-mesh than the energies' moved an energy of adsorption by up to 0.005 eV (0.3%), a wider cell (where the site was the same) by 0.04 eV (2.4%), and more held layers by 0.09 eV (5.5%), where the percentages are of those energies' mean size. Its outer atoms shift off their symmetric places, in patterns that lie within 0.02 eV a cell of one another. The film is taken to be this form of the crystal, though it may grow in another, or be amorphous.", "method": "Plane-wave PAW DFT in our DFT code. rev-vdW-DF2 made the structures and vibrations, from starts that learned potentials proposed, and r²SCAN+rVV10, optB88-vdW and RPBE are single points on those structures. optB88-vdW is close kin to rev-vdW-DF2, so their agreement shows little. RPBE has no dispersion, so it binds large fragments too weakly, to the slab and to each other. A star marks what is adsorbed. Energies are electronic, with no zero-point energy unless they say so. PET-MAD ran with D3 dispersion. The slab is W24Si60, with its lowest 48 atoms held, in a cell of 1.24 nm² by 27.5 Å, with a dipole correction. Its k-mesh is 2×2 shifted for structures and 3×3 for energies, which are extrapolated from a Gaussian smearing of 0.2 eV. Each energy had a search for lower electronic states. rev-vdW-DF2's also tested for a magnet, and the other methods have spin only where it found one. In a bond or a structure the slab's atoms are marked (s) and the layer's (l), and z is from the slab's highest atom under the layer alone. Atoms count as bonded within 1.22 times the sum of their covalent radii plus 0.1 Å, and hollows of different stacking aren't told apart. Wavenumbers are with the slab held still, so by the reduced mass the stretch of a bond to one of its atoms is too low, by up to about half where that atom is much the lighter. The layer is held still too, so the stretch of a heavy atom's bond to one of its light atoms can be several times too low. The layer's copies are spectators, and whatever the equation names is added to them. Every structure has that same count, which stay whole on the slab but are arranged anew, and its energy is taken against the layer alone, as its own search arranged it, which needn't be the lowest way. What is added can squeeze the spectators into the rest of a small cell, which can cost more than on a wide face at this coverage. Only a metal atom that is added, bare or in a complex, may bond to spectators, and not if one of its ligands is their like. Any other bond to one counts as another species, and so as another step. Whether such a layer would form, or last at a process's temperature, isn't tested here.", "the_layer_alone_in_rev-vdW-DF2": {"copies_by_their_bonds": {"F to 1 Si": 13, "F to 1 Si and 1 W": 4, "F to 2 Si": 4}, "it_rebuilds_the_face": "It moves atoms of the slab by up to about 1.4 Å."}, "known_errors": ["Against 9 binding energies of H, O and small molecules on Ru, Rh and Ir, derived from measurements, the mean absolute error was 0.33 eV (29% of the mean size) in rev-vdW-DF2, 0.49 (43%) in r²SCAN+rVV10, 0.33 (29%) in optB88-vdW and 0.29 (25%) in RPBE. In rev-vdW-DF2, all of them were too strong. RPBE's error is mostly that of NH₃ and two alkanes, which it binds too weakly or not at all. In rev-vdW-DF2, 7 differences between them of over 0.2 eV (0.61 on average) were 25% off, and 100% had the right sign. So rev-vdW-DF2 missed our pass mark (0.2 eV and 25%, with differences under 50% off and 85% right in sign). Trends between faces are barely tested. No measured case had a halogen, a precursor or a large ligand, or was on Mo or a compound.", "That check is of clean faces. Among spectators only two values were checked, water's binding among O on Ru and CO's barrier to burning among O on Rh (with 0.44 of a layer, against the measured 0.5), and the mean absolute error was 0.18 eV (20% of the mean size) in rev-vdW-DF2, 0.33 (37%) in r²SCAN+rVV10, 0.18 (21%) in optB88-vdW and 0.27 (30%) in RPBE. These are too few for a pass.", "A lower arrangement may exist. A fragment that is no step's reactant has seldom had such a start.", "Of 161 random states and tops on covered faces, a search twice as long from another seed found one lower by over 0.1 eV for 29 (18%), by 1.12 eV at most, and only a higher one for 25. It found one for 1 of the 2 that had none.", "In 14 random cases with no spin in the narrower cells, VASP's r²SCAN+rVV10 gave the saddles' heights over their two ends within 0.008 eV of this program's on average (1.0% of their mean size), and 0.04 eV at worst."], "search": "The learned potential PET-MAD relaxed 112 starts, and then 64 changes to the lowest. The starts brought the free molecule down onto the layer or into a hole in it, or took its poses from the clean face, so a lower form may lie behind a barrier. Some were set aside, as one of the slab's atoms left its site (30 starts). Another learned potential relaxed the lowest again. DFT relaxed 5 of the proposed structures.", "reaction": "SiH3Cl(g) → SiH3Cl*", "its_energy_eV": {"covered": {"rev-vdW-DF2": -0.27, "r²SCAN+rVV10": -0.3, "optB88-vdW": -0.37, "RPBE": 0.12, "range": "0.49 eV, 185% of their mean size (0.10 eV without RPBE)", "signs": "differ, but only by RPBE's"}, "clean": {"rev-vdW-DF2": -0.34, "r²SCAN+rVV10": -0.35, "optB88-vdW": -0.39, "RPBE": 0.14}}, "rise_from_the_clean_face_eV": {"rev-vdW-DF2": 0.07, "r²SCAN+rVV10": 0.05, "optB88-vdW": 0.02, "RPBE": -0.02, "range": "0.09 eV, of values near zero (0.05 eV without RPBE)", "signs": "too near zero to tell"}, "in_rev-vdW-DF2": {"bonded": "it lies clear of the slab", "bonded_on_the_clean_face": "no bond to the slab", "bonds_to_the_slab_Å": "none, and the nearest contact is 3.72 Å", "own_bonds_Å": {"Si1–H2": 1.48, "Si1–H3": 1.49, "Si1–H4": 1.49, "Si1–Cl5": 2.08}, "bader_charge_e": 0.03, "bader_charges_e": {"Si1": 2.69, "H2": -0.63, "H3": -0.64, "H4": -0.64, "Cl5": -0.75}, "work_function_eV": {"the_layer_alone": 6.75, "with_it": 6.46}, "wavenumbers_cm-1": "21 25 47 48 60 126 510 634 640 917 924 926 2187 2202 2211", "to_the_nearest_spectators_Å": ["H2–F(l) 2.85", "Cl5–F(l) 3.28", "Cl5–F(l) 3.33"], "structure_Å": "Si1 0.00 0.00 3.81; H2 0.68 -0.88 2.83; H3 -0.87 -0.79 4.72; H4 0.99 0.80 4.58; Cl5 -1.22 1.33 2.78; F(l) 2.30 -1.30 0.53; F(l) 0.69 2.85 0.59; F(l) -2.67 0.66 -0.14"}, "notes_on_the_results": {"doubts": ["SiH3Cl*, with the layer, moves an atom of the slab by about 1.41 Å, so it doesn't simply lie on the face as that was cut."]}, "run_times": ["a search for a fragment's layers with the learned potential PET-MAD (113 atoms): 4,293 s on 16 vCPUs (AMD EPYC).", "anneals by molecular dynamics, and relaxations with a learned potential, and not DFT (105 atoms): 107 s on one shared H100.", "relaxations with a learned potential, and not DFT, 2 runs (105 to 110 atoms): 2 s each on one shared H100.", "rev-vdW-DF2 relaxation of a slab in our DFT code, 9 runs (105 to 110 atoms): 83 to 398 s each on 16 vCPUs (AMD EPYC, Intel Xeon).", "rev-vdW-DF2 single point on a slab in our DFT code, with a search for lower electronic states, 4 runs (105 to 110 atoms): 25 to 336 s each on 16 vCPUs (AMD EPYC, Intel Xeon).", "a search for a fragment's poses with the learned potential PET-MAD (89 atoms): 133 s on 16 vCPUs (AMD EPYC).", "a search for a fragment's poses among spectators with the learned potential PET-MAD (110 atoms): 1,218 s on 16 vCPUs (AMD EPYC).", "r²SCAN+rVV10 single point on a slab in our DFT code, with a search for lower electronic states, 2 runs (105 to 110 atoms): 131 to 225 s each on 16 vCPUs (AMD EPYC, Intel Xeon).", "optB88-vdW single point on a slab in our DFT code, with a search for lower electronic states, 2 runs (105 to 110 atoms): 53 to 119 s each on 16 vCPUs (AMD EPYC, Intel Xeon).", "RPBE single point on a slab in our DFT code, with a search for lower electronic states, 2 runs (105 to 110 atoms): 38 to 44 s each on 16 vCPUs (AMD EPYC, Intel Xeon).", "rev-vdW-DF2 force constants of an adsorbate by finite differences in our DFT code (110 atoms): 928 s on 16 vCPUs (Intel Xeon)."]}